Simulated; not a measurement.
{"material": "amorphous Hf₈₄Si₁₆ oxynitride with 33% N", "family": "amorphous high-κ oxides", "design": {"base": "Hf", "second": "Si", "second_percent": 16, "third": null, "third_percent": 0, "fourth": null, "fourth_percent": 0, "nitrogen": 33}, "nominal_atomic_percent": {"Hf": 30.92, "N": 20.85, "O": 42.34, "Si": 5.89}, "method": "One cell of this glass, which learned potentials quenched from the melt and DFT then relaxed. One cell's values scatter about the glass's. Springs kept the hot anions from pairing. So fast a quench leaves more disorder than a real glass has, and the composition may really crystallise or unmix. VASP then calculated the cells in r²SCAN+rVV10 at one k-point, without spin. A cell counts as relaxed if no force is over 0.15 eV/Å. A learned potential proposes how the ions follow a strain or a field, and directions in which it slides are pinned. That can leave one cell's modulus a fifth too high. The moduli are Voigt's averages, an upper bound. Neighbours are counted within 1.32 times the cation's usual distance to its three nearest anions, and their means are over the cations. The mean bond length averages each kind of bond's median. The formation energy is from the elements' crystals and molecules, whose runs had their own cutoff and k-meshes, with no correction. The electrons' responses are plain r²SCAN's. The spectrum is of independent electrons on a finer mesh, with the empty bands raised by HSE06's shift. Tauc's line is fitted where α is 30,000 to 200,000 per cm, and no gap is given where it ends well below the cells' lowest transitions. The index is at 633 nm, from ε∞ in a finite field, with that spectrum's dispersion.", "check_against_measurements": {"summary": "Against measurements on dense films and bulk glasses of oxides and oxynitrides, this method's mean error, and its root-mean-square error in a change, were: density 1% low and 5% (45 cases); Young's modulus 18% low and 21% (29 cases); index 1% high and 3% (34 cases); dielectric constant κ 3% low and 37% (76 cases); Tauc gap 13% low and 23% (31 cases, and 1 with no value). Over amorphous materials of all sorts, they were 1% high and 2% for 50 bond lengths, and 1% high and 13% for 53 coordination numbers. No formation energy or thermal conductivity was compared.", "properties": {"density": {"bar": "met", "least_change_taken_as_resolved": "12%"}, "Young's modulus": {"bar": "missed, with an error in a change of 21% (23% among films), against a bar of 11% and 64% for predicting no change", "least_change_taken_as_resolved": "26%"}, "refractive index": {"bar": "missed, with an error in a change of 4.1% among films, against a bar of 3.5% and 19% for predicting no change", "least_change_taken_as_resolved": "7%"}, "dielectric constant κ": {"bar": "missed, with an error in a change of 37% (45% among films), against a bar of 15% and 90% for predicting no change", "least_change_taken_as_resolved": "57%"}, "Tauc gap": {"bar": "missed, with an error in a change of 23%, against a bar of 9% and 39% for predicting no change", "least_change_taken_as_resolved": "26%"}, "mean bond length": {"bar": "missed, with an error in a change of 2.7% among films, against a bar of 2% and 22% for predicting no change", "least_change_taken_as_resolved": "4%"}, "mean coordination number": {"bar": "missed, with an error in a change of 13% (15% among films), against a bar of 10% and 69% for predicting no change", "least_change_taken_as_resolved": "17%"}}}, "atoms_in_the_cell": {"Hf": 30, "N": 20, "O": 42, "Si": 6}, "density_g_per_cm3": 8.638, "youngs_modulus_gpa": 148.589, "mean_coordination": 5.556, "mean_bond_length_angstrom": 2.061, "formation_energy_ev_per_atom": -2.893, "bulk_modulus_gpa": 139.567, "shear_modulus_gpa": 56.175, "failures": [], "structure_from_the_learned_potential": {"cubic_cell_side_angstrom": 10.785, "positions_angstrom": {"Hf": [[7.792, 3.461, 1.134], [1.492, 6.535, 7.239], [7.115, 4.931, 3.931], [5.855, 10.673, 1.396], [6.985, 6.972, 6.172], [3.898, 0.233, 8.616], [7.364, 0.75, 9.207], [2.013, 2.683, 4.331], [4.84, 2.693, 10.444], [10.592, 5.045, 2.222], [4.025, 4.739, 6.066], [5.217, 2.688, 3.142], [6.981, 8.381, 9.542], [2.644, 7.303, 3.611], [9.161, 2.482, 4.01], [0.163, 8.301, 1.406], [9.625, 5.743, 9.929], [2.612, 0.039, 2.874], [4.317, 6.256, 8.946], [5.48, 9.848, 4.406], [7.856, 7.953, 2.307], [10.177, 8.807, 8.63], [1.448, 10.312, 6.376], [5.249, 6.085, 1.092], [9.975, 7.43, 4.787], [8.572, 10.414, 6.423], [6.532, 1.92, 6.339], [7.049, 4.569, 8.557], [2.224, 3.017, 8.243], [9.389, 0.188, 0.906]], "N": [[0.661, 10.503, 2.271], [4.16, 7.405, 10.573], [6.283, 6.571, 8.18], [8.744, 4.248, 2.817], [6.061, 4.436, 2.166], [9.134, 1.51, 10.157], [2.897, 2.12, 2.344], [6.42, 9.238, 2.818], [7.986, 6.856, 4.003], [0.449, 9.07, 4.861], [2.892, 5.062, 7.991], [8.08, 9.727, 8.359], [7.523, 10.135, 0.246], [6.855, 0.114, 5.402], [9.031, 4.65, 8.236], [9.828, 6.636, 1.087], [10.568, 5.965, 6.14], [9.482, 9.057, 2.759], [6.871, 2.843, 4.398], [1.985, 0.746, 4.709]], "O": [[5.583, 5.8, 5.175], [8.166, 1.518, 7.345], [1.128, 8.514, 7.441], [9.863, 3.942, 0.36], [5.489, 8.387, 5.941], [5.169, 0.613, 10.281], [4.066, 2.311, 8.654], [3.417, 9.118, 3.942], [10.438, 10.478, 7.329], [2.319, 3.323, 6.233], [2.829, 9.72, 9.843], [5.24, 9.138, 8.536], [0.629, 6.705, 3.249], [3.581, 9.971, 6.758], [4.05, 6.474, 2.606], [8.727, 7.455, 9.305], [2.812, 3.002, 10.552], [7.653, 4.996, 10.508], [6.097, 2.017, 1.332], [7.896, 5.156, 6.059], [3.984, 9.852, 1.331], [2.159, 8.137, 1.367], [6.765, 7.331, 0.67], [3.94, 3.615, 4.38], [9.626, 3.337, 5.784], [9.688, 0.488, 4.539], [0.646, 1.973, 0.635], [3.523, 7.464, 7.474], [1.544, 4.403, 1.514], [4.889, 0.645, 3.271], [2.679, 6.231, 5.325], [5.735, 0.779, 7.794], [8.684, 1.638, 2.121], [6.697, 2.789, 9.588], [0.26, 3.219, 3.53], [4.964, 4.786, 10.245], [5.642, 3.782, 7.057], [2.097, 0.948, 7.853], [0.374, 6.712, 8.992], [8.642, 8.292, 6.168], [10.459, 9.407, 10.538], [0.418, 3.146, 9.022]], "Si": [[4.486, 8.695, 7.177], [10.402, 2.597, 10.287], [3.284, 8.763, 0.283], [10.538, 10.108, 3.681], [9.441, 4.732, 6.59], [1.96, 2.872, 1.145]]}}, "structure_relaxed_by_dft": {"cubic_cell_side_angstrom": 10.757, "positions_angstrom": {"Hf": [[7.772, 3.455, 1.109], [1.512, 6.492, 7.247], [7.119, 4.931, 3.97], [5.875, 10.671, 1.398], [7.016, 6.985, 6.218], [3.869, 0.218, 8.617], [7.311, 0.753, 9.211], [2.007, 2.706, 4.296], [4.792, 2.687, 10.405], [10.554, 4.999, 2.231], [4.021, 4.766, 6.022], [5.21, 2.703, 3.126], [6.981, 8.399, 9.567], [2.581, 7.335, 3.626], [9.094, 2.439, 3.999], [0.147, 8.289, 1.34], [9.59, 5.752, 9.907], [2.627, 0.029, 2.857], [4.306, 6.21, 8.965], [5.47, 9.81, 4.396], [7.861, 7.914, 2.304], [10.135, 8.766, 8.539], [1.474, 10.284, 6.33], [5.197, 6.082, 1.149], [10.003, 7.372, 4.822], [8.557, 10.427, 6.415], [6.459, 1.899, 6.336], [7.051, 4.535, 8.486], [2.217, 2.987, 8.199], [9.489, 0.245, 0.918]], "N": [[0.662, 10.538, 2.209], [4.091, 7.355, 10.59], [6.265, 6.535, 8.166], [8.715, 4.206, 2.807], [6.072, 4.461, 2.203], [9.033, 1.58, 10.143], [2.894, 2.091, 2.299], [6.417, 9.204, 2.811], [8.061, 6.849, 4.037], [0.522, 9.029, 4.729], [2.903, 5.03, 7.975], [8.056, 9.725, 8.334], [7.496, 10.111, 0.21], [6.864, 0.131, 5.364], [9.05, 4.591, 8.248], [9.767, 6.631, 1.099], [10.569, 5.893, 6.138], [9.439, 9.131, 2.621], [6.853, 2.835, 4.386], [2.026, 0.768, 4.685]], "O": [[5.603, 5.836, 5.185], [8.11, 1.54, 7.316], [1.118, 8.469, 7.338], [9.848, 3.966, 0.368], [5.528, 8.386, 5.974], [5.139, 0.614, 10.266], [4.053, 2.291, 8.606], [3.434, 9.117, 3.969], [10.436, 10.452, 7.283], [2.317, 3.333, 6.191], [2.784, 9.693, 9.854], [5.216, 9.095, 8.578], [0.615, 6.639, 3.254], [3.568, 9.913, 6.765], [4.0, 6.473, 2.654], [8.691, 7.437, 9.258], [2.741, 2.928, 10.469], [7.628, 4.964, 10.449], [6.068, 2.054, 1.308], [7.87, 5.122, 6.119], [4.021, 9.816, 1.334], [2.151, 8.172, 1.446], [6.734, 7.309, 0.683], [3.924, 3.639, 4.341], [9.597, 3.292, 5.759], [9.696, 0.463, 4.528], [0.568, 1.937, 0.599], [3.531, 7.417, 7.485], [1.53, 4.355, 1.488], [4.905, 0.653, 3.268], [2.656, 6.26, 5.333], [5.69, 0.728, 7.763], [8.622, 1.593, 2.125], [6.616, 2.786, 9.512], [0.241, 3.188, 3.495], [4.906, 4.762, 10.299], [5.6, 3.774, 7.014], [2.083, 0.931, 7.8], [0.377, 6.724, 8.982], [8.73, 8.263, 6.236], [10.428, 9.385, 10.453], [0.412, 3.15, 8.97]], "Si": [[4.494, 8.653, 7.191], [10.324, 2.633, 10.216], [3.269, 8.741, 0.318], [10.526, 10.086, 3.613], [9.44, 4.672, 6.598], [1.919, 2.816, 1.111]]}}, "run_times": ["melt and quench on the learned potential PET-MAD-S 1.6 (with VASP's single points, to correct its pressure), 6 runs (98 to 103 atoms): 6,963 to 7,642 s each on 4 vCPUs (AMD EPYC).", "r²SCAN+rVV10 relaxation in VASP, 6 runs (98 to 103 atoms): 428 to 1,447 s each on 16 vCPUs (AMD EPYC).", "r²SCAN response to a field in VASP, 4 runs (98 to 103 atoms): 1,510 to 2,138 s each on 16 vCPUs (AMD EPYC).", "r²SCAN+rVV10 force constants in VASP, 4 runs (98 to 103 atoms): 530 to 796 s each on 16 vCPUs (AMD EPYC).", "r²SCAN+rVV10 elastic constants in VASP, 5 runs (98 to 103 atoms): 867 to 1,085 s each on 16 vCPUs (AMD EPYC).", "HSE06 levels in VASP, 4 runs (98 to 103 atoms): 226 to 596 s each on 16 vCPUs (AMD EPYC).", "r²SCAN optical spectrum in VASP, 4 runs (98 to 103 atoms): 541 to 882 s each on 16 vCPUs (AMD EPYC).", "r²SCAN+rVV10 elastic constants in VASP, with no result: 1,143 s on 16 vCPUs (AMD EPYC)."]}